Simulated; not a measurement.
{"formula": "CsAuI3", "space_group": "I4/mmm", "property": "the gap's shift by zero-point motion and by warming, and its slope", "method": {"name": "the gap with temperature, starting from the crystal as relaxed in r²SCAN+rVV10", "program": "VASP 6.6.1; our DFT code; the learned potential PET-OMAD", "settings": {"functional": "r2SCAN"}, "run_in": "r²SCAN", "in_general": "Second-order perturbation theory (Allen, Heine and Cardona, non-adiabatic) shifts the ground state's band edges by PBEsol's or r²SCAN's harmonic phonons, corrected for long polar waves. Thermal expansion comes from a learned potential, which relaxes the crystal itself, and its effect from the ground state's method. Anharmonicity, spin–orbit coupling and excitons are omitted. PBE's zero-point shifts mostly lie within 25% of measured ones (Miglio and others, 2020), and slopes are usually too gentle. A run that names no functional takes r²SCAN where the tool allows that for the crystal, and otherwise PBEsol. In our tests on 15 crystals, r²SCAN's zero-point shifts were 40% over measured ones at the median. PBEsol's shifts are ABINIT's or Quantum ESPRESSO 7.5's, with our own pseudopotentials. r²SCAN's are VASP's, from displaced supercells. Our scripts join the sums and work out α, the expansion, supercells' force constants and, outside ABINIT, the longest waves."}, "values": {"zero-point_shift_of_the_gap_with_r²SCAN's_phonons_in_meV": null, "shift_of_the_gap_at_300_K_from_the_static_crystal's_with_r²SCAN's_phonons_in_meV": null, "change_of_the_gap_with_temperature_near_300_K_with_r²SCAN's_phonons_in_meV/K": null, "change_of_the_gap_with_temperature_near_300_K_at_a_fixed_lattice_with_r²SCAN's_phonons_in_meV/K": -0.534, "zero-point_shift_of_the_gap_at_a_fixed_lattice_with_r²SCAN's_phonons_in_meV": -43, "shift_of_the_gap_at_300_K_at_a_fixed_lattice_with_r²SCAN's_phonons_in_meV": -180, "band_gap_at_300_K_with_r²SCAN's_phonons_in_eV": null, "Fröhlich_coupling_α_of_the_more_strongly_coupled_carrier_with_r²SCAN's_phonons": 0.8}, "structure": {"cell": {"a": 8.216, "c": 11.992}, "sites": [["Cs", "4d", 0, 0.5, 0.25], ["Au", "2a", 0, 0, 0], ["Au", "2b", 0, 0, 0.5], ["I", "4e", 0, 0, 0.2183], ["I", "8h", 0.2689, 0.2689, 0]], "relaxed_in": "r²SCAN+rVV10", "starting_structure": "a measured one from the Crystallography Open Database"}, "notes_on_the_results": {"notes": ["The gap with temperature, by the non-adiabatic theory of Allen, Heine and Cardona in VASP, with r²SCAN's electrons and harmonic phonons in the ground state's own cell. Between the ground state's band edges this calculation has a gap of 0.56 eV.", "At a fixed lattice, zero-point motion moves the valence edge (at a point near k = (0.41, 0, 0.03)) by +25 meV and the conduction edge (at a point near k = (0.49, 0, 0.01)) by −18, and so the gap by −43. At 300 K these are +117, −64 and −180 meV.", "For comparison, the long-range field of polar phonons alone would bind a hole by 5 meV (α = 0.73, with ⟨√m⟩² = 0.24 electron masses), and an electron by 5 meV (α = 0.77, with ⟨√m⟩² = 0.24 electron masses). That is Fröhlich's αħω, with ε∞ = 11.8, ε₀ = 16.0 and a mean polar phonon of 6 meV. The Born charges and ε∞ are by perturbation theory in our DFT code, with r²SCAN.", "The phonons' mean energy is 8 meV. The atoms' root mean square displacements along one axis at 0 and 300 K are, in pm: I 5.2 and 18.1; Cs 6.0 and 21.4; Au 3.9 and 13.5.", "The thermal expansion is left out, since in the learned potential PET-OMAD, which relaxes the structure in place of DFT, some modes change so steeply with strain that the approximation fails by 300 K, as it does near a soft mode or in a very anharmonic crystal. Taken at face value it gives a mean linear coefficient of 55.5 × 10⁻⁶/K.", "Without the expansion there are no totals. At a fixed lattice, the gap changes by −0.534 meV/K near 300 K.", "The phonons were calculated in one supercell, of 80 atoms and with one wave vector for its electrons, and interpolated to a mesh of 10×10×10, with a correction for longer polar waves. Halving that mesh moves the shifts at 0 and 300 K by 26 and 38 meV, and the slope by 0.05 meV/K, so they are rough. The valence edge's shift was taken 0.02 Å⁻¹ from it, at the nearest point that the sums' meshes hold, which makes it less sure. The conduction edge's shift was taken 0.07 Å⁻¹ from it, at the nearest point that the sums' meshes hold, which makes it less sure. I and Cs move so far that anharmonicity, which is left out, probably matters at 300 K. Spin–orbit coupling is left out, which with I and Au can change an edge and its shift."]}, "run_times": {"this_calculation": ["Our DFT code, r²SCAN single point (10 atoms, 5×5×5 k-mesh): 26 s on 4 vCPUs (Intel Xeon).", "Our DFT code, r²SCAN DFPT permittivity and Born charges with their ground state (10 atoms, 5×5×5 k-mesh, 9×9×9 k-mesh for the density and further k-points of its own for the field's response): 91 s on 16 vCPUs (AMD EPYC).", "The learned potential PET-OMAD, relaxation, and quasi-harmonic phonons in supercells (10-atom unit cell): 39 s on 4 vCPUs (Intel Xeon).", "Our DFT code, r²SCAN+rVV10 single point with band energies, 2 runs (10 atoms, 75 k-points, bands at 1 k-point): 16 to 22 s each on 4 vCPUs (Intel Xeon)."]}}